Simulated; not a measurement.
{"formula": "CaAg2SiSe4", "space_group": "I222", "property": "point defect", "of": {"defect": "Se on Si's site"}, "method": {"name": "r²SCAN+rVV10 supercell at one k-point, searched from several starting structures in PBEsol, corrected for its size, and set against HSE06's band edges", "program": "VASP 6.6.1, with our DFT code for the band edges and the permittivity, and pydefect 0.10.1 for the correction"}, "notes": ["Charges from +2 to −4 were calculated, in a supercell of 48 atoms whose images lie 10.4 Å apart. There, at one mean-value k-point, away from Γ, VASP relaxed 25 defect structures with PBEsol, and then, with r²SCAN+rVV10, the best at each charge that the defect held. A relaxation stops, often at its first step in the second functional, once it is predicted to gain under 4 meV more in the first or 8 meV in the second, and that gain is counted. One that runs out of steps may have up to 50 meV left. The size correction (after Kumagai and Oba) uses a static permittivity of 11.0 to 18.7 by axis.", "Only the nearest neighbours are listed, so longer bonds may be left out.", "The remaining notes are on the crystal's structure and ground state.", "r²SCAN+rVV10 puts Cu's and Ag's filled d levels too high, so such a compound's gap is typically 0.6 to 1.1 eV too narrow, and can close."], "caution": "Some of these results are doubtful; see the notes after them.", "structure": {"cell": {"a": 7.099, "b": 7.331, "c": 7.322}, "sites": [["Ag", "4g", 0, 0.2983, 0], ["Ca", "2b", 0.5, 0, 0], ["Si", "2c", 0, 0, 0.5], ["Se", "8k", 0.1851, 0.1773, 0.318]], "relaxed_in": "r²SCAN+rVV10", "starting_structure": "a calculated one, made by putting other elements into a structure from the Materials Project or the Crystallography Open Database and relaxing it with the learned potential PET-OMat"}, "values": {"stable_charges": null, "transition_levels": null, "formation_energy_with_fermi_level_at_valence_band_top_eV": null, "formation_energy_with_fermi_level_in_mid_gap_eV": null}, "ground_state": {"method": "r²SCAN+rVV10", "program": "our DFT code", "energy_above_hull_meV_per_atom": 42, "magnetic_order": "none"}, "notes_on_the_results": {"notes": ["The band edges are HSE06's, by our DFT code, 0.8 eV apart. Aligned by the mean electrostatic potential, HSE06's valence-band top lies 0.30 eV below r²SCAN+rVV10's, and its conduction-band bottom 0.18 eV above r²SCAN+rVV10's, whose gap is 0.32 eV with the supercell's settings. Unless it is said below, a deep level stays put while those edges move, so its depth changes by that edge's shift.", "The defect's levels aren't settled, since at a charge of −4 the whole cell rearranged. Started from the same rearrangement, the perfect supercell gains nothing that matters in PBEsol, so the rearrangement is the defect's own, and reaches too far for this cell.", "The study goes on without counting those runs of the defect, so none of the numbers below is settled. That leaves no calculated state at a charge of −4, though one there may be stable. It may lie far lower, so any formation energy below may be far too high, and any charge beyond those that were calculated is a guess. As the Fermi level rises through the gap, the defect's charge goes from 0 to −1, then −2. (0/−1) is shallow: no deeper state of its hole was found, and a hydrogen-like model with a calculated band mass of 0.32 free-electron masses binds it by roughly 0.02 eV. (−1/−2) is shallow: no deeper state of its hole was found, and a hydrogen-like model with a calculated band mass of 0.32 free-electron masses binds it by roughly 0.079 eV.", "At a charge of −2, it has 3 Se at 2.51 to 2.60 Å, where Si had 4 Se at 2.28 Å (of which 1 Se is now 3.48 Å away), and lies 0.8 Å off the site, and one Ag atom has moved 1.0 Å towards the defect's site.", "Formation energy, not settled: 0.64 eV with the Fermi level in mid-gap (1.34 eV at the valence-band top and −0.17 eV at the conduction-band bottom), under the conditions of growth that favour the defect most, with chemical potentials, counted from the elements at 0 K, of −0.01 eV for Se and −1.49 eV for Si, in equilibrium with solid SiSe₂ (structure by analogy), solid Ag₈SiSe₆ from Alexandria and solid AgSe₂ (structure by analogy). Under the conditions that favour it least, it costs 1.41 eV more. Where the energy is below zero, the defect would form until it had moved the Fermi level. These energies put the crystal 42 meV per atom above its competing phases of other formulas, so it is taken as level with them, which narrows the chemical potentials' range or fixes them.", "At a charge of −4 at least one starting structure didn't settle, or rearranged the whole cell, and is left out.", "These further numbers aren't settled. A state at a charge of −4 isn't counted, since the whole cell rearranged. If it is counted, then by r²SCAN+rVV10's own states, at 0, −1, −2 and −4, (−2/−4) lies 0.21 eV above the valence-band top. The formation energy in mid-gap is then 0.25 eV, under the conditions of growth that favour the defect most."], "on_the_method": {"known_error": "This sort of defect wasn't checked systematically, but donors' levels deeper than 0.1 eV were 0.4 eV from measured ones on average, and anion vacancies' 0.6 eV; formation energies were 0.5 eV off for Schottky and Frenkel pairs, nearly all in halides, and a like calculation of neutral oxygen vacancies was 0.8 eV off."}}, "run_times": {"this_property": ["Our DFT code, r²SCAN single point, 2 runs (8 atoms): 9 s (4×4×4 k-mesh) and 13 s (192 k-points) on 4 vCPUs (AMD EPYC).", "Our DFT code, r²SCAN single point with band energies, 2 runs (8 atoms, 108 k-points): 13 s (bands at 8 k-points) and 32 s (bands at 102 k-points) on 4 vCPUs (AMD EPYC).", "Our DFT code, HSE06 single point, 2 runs (8 atoms, 96 k-points): 8.1 to 8.9 min each on 16 vCPUs.", "Our DFT code, r²SCAN single point with band energies (8 atoms, 108 k-points, bands at 4 k-points): 13 s on 4 vCPUs (AMD EPYC).", "Our DFT code, r²SCAN DFPT Γ-point phonons, permittivity and Born charges with their ground state (8 atoms, 108 k-points, 500-point k-mesh for the density and further k-points of its own for the field's response): 3.3 min on 4 vCPUs (AMD EPYC 9R45).", "pydefect, finite-size charge corrections, 24 runs: 2 to 3 s each on 4 vCPUs, summing to 49 s.", "Its runs, timed or not, include those on the perfect crystal, and any on an element, but not those behind its hull of competing phases."]}}